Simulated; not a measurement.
{"formula": "Cu2ZnSnSe4", "space_group": "I-42m", "property": "an insulator's band gap by Slater's half-occupation idea, a semilocal stand-in for GW", "method": {"name": "the DFT-1/2 method, starting from the crystal as relaxed in r²SCAN", "program": "VASP 6.6.1; Quantum ESPRESSO 7.5 for the free atoms' tabulated potentials", "run_in": "PBEsol-1/2", "in_general": "Ferreira, Marques and Teles's method (2008) adds to PBEsol the change in an atom's potential on losing half an electron, cut off to give the widest gap. It is self-consistent, without spin–orbit coupling. Against Tran and Blaha's measured gaps (2017), ours average 0.3 eV too wide for 32 semiconductors (at worst 1.0), and too narrow for five wide-gap oxides (0.5), seven wide-gap halides (1.0), and copper(I) oxide and halides (0.9). Quantum ESPRESSO's atomic code gives that change in the potential, and VASP the levels. Our own scripts trim the change, add it to the PAW data, choose the shells and radii, and find the band edges.", "caveats": ["The compounds of copper(I) that we compared with measurement have much Cu d at the top too. On average the gaps of three halides and an oxide came out 0.9 eV too narrow, and those of six chalcopyrites with S, Se or Te 0.3 eV.", "Its base functional and its rule for d shells were kept here partly because the alternatives overshot measured gaps further, and this crystal may have been among those compared."]}, "notes": ["In plain PBEsol, the valence top's projection on the atoms' orbitals is 50% Cu d and 44% Se p. Half an electron was taken from each of Cu 3d and Se 4p."], "caution": "Some of these results are doubtful; see the notes after them.", "structure": {"cell": {"a": 5.689, "c": 11.422}, "sites": [["Cu", "4d", 0, 0.5, 0.25], ["Zn", "2a", 0, 0, 0], ["Sn", "2b", 0, 0, 0.5], ["Se", "8i", 0.2411, 0.2411, 0.1342]], "relaxed_in": "r²SCAN", "starting_structure": "a calculated one from the Materials Project"}, "values": {"band_gap_in_PBEsol-1/2_in_eV": 0.44, "excess_of_the_least_direct_gap_over_the_band_gap_in_PBEsol-1/2_in_eV": 0}, "notes_on_the_results": {"notes": ["Band gap in PBEsol-1/2, by VASP, on the structure that r²SCAN gave: 0.44 eV, direct, at Γ. The crystal's ground state gave it no gap, and this method can open one in a real semimetal too, since it overshoots most semiconductors' gaps and leaves out spin–orbit coupling. In our tests it gave two of four real semimetals about 0.6 eV.", "The radii were scanned on a coarser k-mesh, where plain PBEsol gives no gap. With Cu 3d's potential cut off at 1.19, 1.39 and 1.63 Å, the gap is 0.43, 0.44 and 0.43 eV, against 0.00 without it, so 1.40 Å was taken, at the peak of a curve through those. With Se 4p's potential cut off at 1.73, 2.02 and 2.36 Å, the gap is 0.36, 0.44 and 0.35 eV, against 0.00 without it, so 2.01 Å was taken, at the peak of a curve through those.", "With the correction, the projection is 50% Cu d and 44% Se p at the valence top, and 31% Sn s, 29% Se p and 20% Se s at the conduction bottom. The compounds of copper(I) that we compared with measurement have much Cu d at the top too. On average the gaps of three halides and an oxide came out 0.9 eV too narrow, and those of six chalcopyrites with S, Se or Te 0.3 eV.", "Band gap in r²SCAN itself, by our DFT code in the ground state: none, or under 0.05 eV, as the valence and conduction bands touch or nearly do. Both edges are at Γ. The bands cross or nearly do, for instance at Γ."], "on_the_method": {"caveats": ["The crystal's ground state gave it no gap, and this method can open one in a real semimetal too, since it overshoots most semiconductors' gaps and leaves out spin–orbit coupling. In our tests it gave two of four real semimetals about 0.6 eV.", "This is the stannite ordering. Neutron studies find the kesterite ordering, with Cu and Zn partly mixed."]}}, "run_times": {"this_calculation": ["VASP, PBEsol-1/2 ground state and band-edge search, with the coarser runs that choose the correction (8 atoms, 147 k-points): 4.6 min on 16 vCPUs (AMD EPYC)."]}}